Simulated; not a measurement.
{"formula": "IrSbP", "space_group": "P2_1/c", "property": "point defect", "of": {"defect": "S on P's site"}, "method": {"name": "HSE06 supercell at one k-point, with the atoms held where r²SCAN left them after a search in PBEsol, and corrected for its size", "program": "VASP 6.6.1, with our DFT code for the band gap and the permittivities, and pydefect 0.10.1 for the correction"}, "notes": ["Charges from +1 to −1 were calculated, in a supercell of 72 atoms whose images lie 11.7 Å apart. There, at one mean-value k-point, away from Γ, VASP relaxed eleven defect structures with PBEsol, and then, with r²SCAN, the best at each charge that the defect held. A relaxation stops, often at its first step in the second functional, once it is predicted to gain under 4 meV more in the first or 8 meV in the second, and that gain is counted. One that runs out of steps may have up to 50 meV left. The size correction (after Kumagai and Oba) uses a static permittivity of 24 to 25 by axis.", "Only the nearest neighbours are listed, so longer bonds may be left out."], "caution": "The crystal's structure or ground state is in some doubt; see the notes after the results.", "structure": {"cell": {"a": 6.246, "b": 6.19, "c": 6.265, "beta": 112.44}, "sites": [["Ir", "4e", 0.2058, 0.0168, 0.2018], ["Sb", "4e", 0.3434, 0.623, 0.1372], ["P", "4e", 0.1487, 0.136, 0.8254]], "relaxed_in": "r²SCAN", "starting_structure": "a calculated one from the Alexandria database"}, "values": {"host_band_gap_eV": 1.46, "stable_charges": [1, -1], "further_charges_may_be_stable": true, "transition_levels": [{"charges": "+1/-1", "above_valence_band_eV": 0.93, "below_conduction_band_eV": 0.53}]}, "ground_state": {"method": "r²SCAN", "program": "our DFT code", "energy_above_hull_meV_per_atom": 0, "magnetic_order": "none"}, "notes_on_the_results": {"notes": ["VASP then ran HSE06 on three of the defect's structures and on the perfect cell, with the atoms held. Those are the states that were stable in r²SCAN or might become so, and the hybrid hasn't tested any other charge. The valence-band top is the perfect cell's highest level, moved by r²SCAN's step from its k-point to the true top, and the gap of 1.5 eV is HSE06's by our DFT code. These values leave out spin–orbit coupling, which narrows the ground state's gap by 0.05 eV.", "As the Fermi level rises through the gap, the defect's charge goes from +1 to −1. (+1/−1) lies 0.93 eV above the valence-band top and 0.53 eV below the conduction-band bottom. It takes more than one electron at once, but there the charge 0 lies 0.04 eV higher, so near that a negative U isn't shown.", "Counting from the valence-band top, the study from r²SCAN's energies, in the same gap, has (+1/−1) at 1.03 eV.", "At a charge of +1, it has 3 Ir at 2.34 to 2.39 Å and 1 Sb at 2.59 Å, where P had 3 Ir at 2.36 Å and 1 Sb at 2.56 Å. At a charge of −1, it has 3 Ir at 2.44 to 2.47 Å and 1 Sb at 2.56 Å, where P had 3 Ir at 2.36 Å and 1 Sb at 2.56 Å.", "The remaining notes are on the crystal's structure and ground state.", "Without spin–orbit coupling, a narrow gap in r²SCAN of a compound of Sb, Te, Hg or Tl can be too wide as well as too narrow."], "on_the_method": {"known_error": "Twenty donors' levels were 0.13 eV from measured ones on average, but the eight deeper than 0.1 eV were 0.3 off and the worst 1.2."}}, "run_times": {"this_property": ["Our DFT code, r²SCAN single point (12 atoms, 48 k-points): 11 s on 4 vCPUs (Intel Xeon).", "Our DFT code, HSE06 single point with band energies (12 atoms, 72 k-points, bands at 7 k-points): 3.3 min on 16 vCPUs (AMD EPYC).", "Our DFT code, r²SCAN single point with band energies (12 atoms, 96 k-points, bands at 4 k-points): 18 s on 4 vCPUs (AMD EPYC).", "Our DFT code, r²SCAN DFPT Γ-point phonons, permittivity and Born charges with their ground state (12 atoms, 5×5×5 k-mesh, further k-points of its own for the field's response): 1.9 min on 16 vCPUs (AMD EPYC).", "pydefect, finite-size charge corrections, 12 runs: 2 to 3 s each on 4 vCPUs (AMD EPYC), summing to 25 s.", "Its runs, timed or not, include those on the perfect crystal, and the semilocal search for the defect's structures."]}}